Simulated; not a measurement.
{"formula": "Ca3SiO", "space_group": "Pm-3m", "property": "surface energy and band edges", "of": {"face": "(1 0 0)", "terminations": ["Ca2O, with CaSi at 2.35 Å beneath it as cut", "CaSi, with Ca2O at 2.35 Å beneath it as cut"]}, "method": {"name": "r²SCAN on a slab", "program": "dft"}, "notes": ["The cut breaks 18.1 Ca–Si (3.32 Å) and 4.5 Ca–O (2.35 Å) bonds per nm², for the two new faces together.", "The slab's two sides differ, so its energy and stress are their means, and any pair of numbers is in the order of the terminations.", "The slab is bare and stoichiometric. A learned potential (PET-OMat) chose its cut."], "caution": "Some of these results are doubtful; see the notes after them.", "structure": {"cell": {"a": 4.696}, "sites": [["Ca", "3c", 0, 0.5, 0.5], ["Si", "1a", 0, 0, 0], ["O", "1b", 0.5, 0.5, 0.5]], "relaxed_in": "r²SCAN", "starting_structure": "a calculated one from the Open Quantum Materials Database", "slab": {"atoms": 25, "thickness_A": 23.5, "surface_cell": {"a": 4.7, "b": 4.7, "gamma": 90.0}}}, "values": {"mean_surface_energy_J_per_m2": null, "ionisation_energy_eV": null, "electron_affinity_eV": null}, "ground_state": {"method": "r²SCAN", "program": "dft", "energy_above_hull_meV_per_atom": 0, "magnetic_order": "none"}, "notes_on_the_results": {"notes": ["Those differ slightly, which adds to the error of any difference between the runs, and can by itself fail a check.", "As cut, the slab seems to have an electric field inside, from a polar cut or from charge that passes between its sides, and it wasn't relaxed. Another termination of this face needn't have one. Such a field tilts a slab's levels, and makes its energy depend on its thickness. So its figures are unreliable, and none is given as a value.", "The remaining notes are on the crystal's structure and ground state.", "In r²SCAN, a gap as narrow as this crystal's is often half the real one, or less."], "on_the_method": {"known_error": "None applies, since it gives no value."}}, "run_times": {"this_property": ["The learned potential PET-OMat, first guess at the structure, which DFT may not use (5 atoms): 8 s on 4 vCPUs (AMD EPYC).", "The learned potential PET-OMat, screening and relaxations of candidate slabs, 3 runs (at most 128 atoms): from 47 s (1 face) to 1.9 min (7 faces) on 16 vCPUs, summing to 3.5 min.", "r²SCAN relaxation in a fixed cell, 7 runs (cell with vacuum): from 20 s (25 atoms, 20 k-points, 6 steps) to 93 s (90 atoms, 9 k-points, 5 steps) on 16 vCPUs (AMD EPYC), summing to 5.6 min.", "r²SCAN single point, 9 runs: from 6 s (5 atoms, 288 k-points) to 46 s (25 atoms, 36 k-points, cell with vacuum) on 4 vCPUs, summing to 3.8 min.", "r²SCAN single point, 10 runs: from 13 s (10 atoms, 1,008 k-points) to 1.8 min (45 atoms, 72 k-points, cell with vacuum) on 16 vCPUs (AMD EPYC), summing to 7.8 min.", "r²SCAN single point with band energies, 2 runs (cell with vacuum): 49 s (35 atoms, 30 k-points, bands at 22 k-points) and 2.3 min (90 atoms, 9 k-points, bands at 12 k-points) on 16 vCPUs (AMD EPYC).", "r²SCAN single point with band energies, 2 runs (5 atoms, bands at 1 k-point): 4 s (128 k-points) and 5 s (256 k-points) on 4 vCPUs (Intel Xeon).", "HSE06 single point (5 atoms, 128 k-points): 7 s on 16 vCPUs (AMD EPYC).", "HSE06 single point with band energies (5 atoms, 128 k-points, bands at 2 k-points): 10 s on 16 vCPUs (AMD EPYC).", "HSE06 single point, 2 runs (cell with vacuum): 52 s (25 atoms, 12 k-points) and 7.9 min (60 atoms, 4 k-points) on 16 vCPUs.", "r²SCAN single point (30 atoms, 15 k-points, cell with vacuum): 51 s on 4 vCPUs (AMD EPYC).", "HSE06 single point (30 atoms, 15 k-points, cell with vacuum): 11 min on 16 vCPUs (AMD EPYC).", "Together these used 11 vCPU-hours.", "These runs were for 5 cuts of its faces together."]}}